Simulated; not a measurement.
{"material": "ZnS with Ca on 4.17% of the cation sites, stress-free", "wanted": "its permittivity, stiffness and piezoelectric constants", "series": ["Wurtzites with 2 Ca on cation sites, in a cell of 48 formula units, stress-free: the host changes", "ZnS with 2 X on cation sites, in a cell of 48 formula units, stress-free: the element X changes", "ZnS with n Ca on cation sites, in a cell of 48 formula units, stress-free: the number n changes"], "method": "Plane-wave PAW DFT in our DFT code, at 0 K, in a neutral periodic cell of 48 formula units, Zn46Ca2S48, with a smooth cutoff centred at 570 eV (510 in HSE06). Structures were searched with the learned potential PET-MAD, and relaxed on the forces of r²SCAN+rVV10. The cations are in one fixed quasi-random arrangement. The cell's a and c are relaxed, and it keeps its hexagonal shape. Values in r²SCAN, PBEsol, LDA and HSE06 are each relaxed again in that functional, on its own lattice. Gaps are between the last filled and the first empty level on four k-points that include Γ, after a search for lower electronic states. Optical permittivities and Born charges are by perturbation theory, on k-points that our DFT code refines. The ions' harmonic response, the stiffness and the Berry phases are by finite differences on a shifted 2×2×2 k-mesh, and in HSE06 on those four points.", "definitions": "Permittivities are relative and at fixed strain, stiffnesses are at fixed field, and piezoelectric constants are the proper ones. All are those of one domain, with no part from moving walls, hopping defects or a change of phase. Axis 3 is c, from a cation to the anion that it bonds along c, and the tensors are averaged about it. d33f = e33/C33 and e31f = e31 − e33·C13/C33 are a clamped film's, kt² = e33²/(e33² + ε₀·ε33·C33), and the sound speed is the longitudinal one at open circuit. The effective polar frequency is that at which one vibration with all the Born charges' strength would give the ions' part of the permittivity. The shifts are means along axis 3, for a field or a strain along it, and linearity is tested only there. Coordinations are Hoppe's effective ones.", "known_errors": ["Mean errors of r²SCAN+rVV10 against measurements at room temperature, with marks that were set beforehand: undoped wurtzites' stiffness, 5% on 15 values (mark 10%); undoped wurtzites' piezoelectric constants, 17% on 6 values (mark 20%); undoped wurtzites' static permittivity, 8% on 5 values (mark 15%); d33 in wurtzite alloys other than AlScN, 57% on 4 values (mark 30%), which misses; their gain in d33, 37% on 6 changes with doping (mark 50%); wurtzites' optical permittivity, 12% on 11 values (mark 10%) and 37% on 5 changes with doping (mark 50%), which misses.", "Most alloys' measured values are films' or resonators', and laboratories differ by up to about half, so that error may not all be the method's. Strained films, GaN's piezoelectric constants and hosts other than AlN, GaN and ZnO weren't checked against measurements.", "Against denser k-meshes, in three alloys, the semilocal permittivities, stiffnesses and e33 moved by 0.2% at most, and the shears' e by under 2%.", "In 8 polar cells VASP, along our DFT code's patterns of shifts, differed on average by 12.6% in the ions' part of ε33, 1.2% in e33 and 0.3% in C33.", "In 12 nitride alloys, the standard deviation between two or three quasi-random arrangements was 0 to 8% in e33, 1 to 12% in d33f and 0 to 5% in ε33."], "phases": {"wurtzite": {"static_permittivity_33": {"r²SCAN+rVV10": 8.73, "r²SCAN": 8.83, "PBEsol": 9.28, "LDA": 9.08, "HSE06": 8.67}, "static_permittivity_11": {"r²SCAN+rVV10": 8.19, "r²SCAN": 8.28, "PBEsol": 8.7, "LDA": 8.52, "HSE06": 8.11}, "optical_permittivity_33": {"r²SCAN+rVV10": 5.44, "r²SCAN": 5.38, "PBEsol": 6.04, "LDA": 6.14, "HSE06": 5.09}, "optical_permittivity_11": {"r²SCAN+rVV10": 5.33, "r²SCAN": 5.28, "PBEsol": 5.92, "LDA": 6.02, "HSE06": 5.01}, "e33_C_per_m2": {"r²SCAN+rVV10": 0.34, "r²SCAN": 0.27, "PBEsol": 0.28, "LDA": 0.32, "HSE06": 0.25}, "e31_C_per_m2": {"r²SCAN+rVV10": -0.2, "r²SCAN": -0.17, "PBEsol": -0.18, "LDA": -0.2, "HSE06": -0.15}, "e15_C_per_m2": {"r²SCAN+rVV10": -0.15, "r²SCAN": -0.12, "PBEsol": -0.12, "LDA": -0.13, "HSE06": -0.11}, "d33_pm_per_V": {"r²SCAN+rVV10": 4.2, "r²SCAN": 3.4, "PBEsol": 3.6, "LDA": 3.9, "HSE06": 3.1}, "d31_pm_per_V": {"r²SCAN+rVV10": -2.3, "r²SCAN": -1.9, "PBEsol": -2.0, "LDA": -2.1, "HSE06": -1.7}, "d15_pm_per_V": {"r²SCAN+rVV10": -5.5, "r²SCAN": -4.5, "PBEsol": -4.5, "LDA": -4.7, "HSE06": -4.1}, "d33f_pm_per_V": {"r²SCAN+rVV10": 2.48, "r²SCAN": 2.05, "PBEsol": 2.13, "LDA": 2.24, "HSE06": 1.92}, "e31f_C_per_m2": {"r²SCAN+rVV10": -0.33, "r²SCAN": -0.27, "PBEsol": -0.28, "LDA": -0.32, "HSE06": -0.24}, "thickness_coupling_kt2_percent": {"r²SCAN+rVV10": 1.1, "r²SCAN": 0.7, "PBEsol": 0.7, "LDA": 0.9, "HSE06": 0.6}, "C33_GPa": {"r²SCAN+rVV10": 136, "r²SCAN": 134, "PBEsol": 132, "LDA": 143, "HSE06": 129}, "C11_GPa": {"r²SCAN+rVV10": 121, "r²SCAN": 119, "PBEsol": 118, "LDA": 128, "HSE06": 116}, "C12_GPa": {"r²SCAN+rVV10": 61, "r²SCAN": 58, "PBEsol": 58, "LDA": 64, "HSE06": 55}, "C13_GPa": {"r²SCAN+rVV10": 51, "r²SCAN": 48, "PBEsol": 49, "LDA": 54, "HSE06": 45}, "C44_GPa": {"r²SCAN+rVV10": 26, "r²SCAN": 27, "PBEsol": 26, "LDA": 28, "HSE06": 27}, "sound_speed_along_c_km_per_s": {"r²SCAN+rVV10": 5.82, "r²SCAN": 5.81, "PBEsol": 5.72, "LDA": 5.85, "HSE06": 5.74}, "gap_eV": {"r²SCAN+rVV10": 2.78, "r²SCAN": 2.78, "PBEsol": 2.17, "LDA": 2.2, "HSE06": 3.36}, "lattice_constants_A": {"r²SCAN+rVV10": [3.82, 6.252], "r²SCAN": [3.836, 6.275], "PBEsol": [3.81, 6.236], "LDA": [3.766, 6.17], "HSE06": [3.862, 6.307]}, "what_explains_them_in_r²SCAN+rVV10": {"c_over_a": 1.637, "mean_u": 0.3748, "least_and_most_buckling_of_a_column_A": [0.61, 0.82], "volume_per_cation_site_A3": 39.5, "density_g_per_cm3": 4.052, "by_element": {"Zn": {"coordination": 4.0, "bond_A": 2.33, "bader_charge_e": 0.97, "born_charge_11_33_e": [1.93, 2.02], "shift_against_S_pm_per_MV_per_cm": 0.33, "shift_against_S_pm_per_percent_of_strain": 0.94}, "Ca": {"coordination": 4.0, "bond_A": 2.63, "bader_charge_e": 1.5, "born_charge_11_33_e": [2.15, 2.32], "shift_against_S_pm_per_MV_per_cm": 0.8, "shift_against_S_pm_per_percent_of_strain": 7.22}, "S": {"coordination": 3.9, "bond_A": 2.335, "bader_charge_e": -0.99, "born_charge_11_33_e": [-1.94, -2.03]}}, "effective_polar_frequency_11_33_per_cm": [278, 272], "ions'_part_of_the_permittivity_33": {"linear": 3.29, "between fields of ±1 MV/cm": 3.29}, "with_the_ions_clamped": {"e33_C_per_m2": -0.7, "C33_GPa": 179}, "ions'_part_of_e33_C_per_m2": {"linear": 1.04, "between strains of ±0.5%": 1.04}}}}, "changes": {"from": "ZnS, stress-free", "the wurtzite phase's static permittivity along c": {"r²SCAN+rVV10": 0.1, "r²SCAN": 0.07, "PBEsol": 0.08, "LDA": 0.09, "HSE06": 0.06, "methods_agree_on_the_sign": "yes"}, "the wurtzite phase's e33, in C/m²": {"r²SCAN+rVV10": 0.13, "r²SCAN": 0.11, "PBEsol": 0.11, "LDA": 0.13, "HSE06": 0.09, "methods_agree_on_the_sign": "yes"}, "the wurtzite phase's d33 with its plane clamped, in pm/V": {"r²SCAN+rVV10": 1.13, "r²SCAN": 0.99, "PBEsol": 1.0, "LDA": 1.07, "HSE06": 0.84, "methods_agree_on_the_sign": "yes"}, "the wurtzite phase's thickness coupling kt², in %": {"r²SCAN+rVV10": 0.7, "r²SCAN": 0.5, "PBEsol": 0.5, "LDA": 0.6, "HSE06": 0.4, "methods_agree_on_the_sign": "yes"}, "the wurtzite phase's C33, in GPa": {"r²SCAN+rVV10": -19, "r²SCAN": -18, "PBEsol": -18, "LDA": -21, "HSE06": -14, "methods_agree_on_the_sign": "yes"}}, "r²SCAN+rVV10_structure_of_the_wurtzite_phase": {"cell_A": [[11.46, 0.0, 0.0], [0.0, 13.232, 0.0], [0.0, 0.0, 12.503]], "fractional_positions": {"Zn": "0.9998 0.0011 0.9994; 0.1651 0.2517 0.9990; 0.0032 0.1678 0.2515; 0.1656 0.4195 0.2501; 0.9982 0.9999 0.5011; 0.1633 0.2575 0.5014; 0.0006 0.1668 0.7495; 0.1663 0.4176 0.7502; 0.9996 0.4998 0.0006; 0.1662 0.7475 0.9999; 0.0015 0.6665 0.2511; 0.1621 0.9129 0.2451; 0.9962 0.4992 0.5008; 0.1626 0.7436 0.5003; 0.0008 0.6657 0.7498; 0.1655 0.9151 0.7548; 0.3326 0.0006 0.0028; 0.5006 0.2504 0.9996; 0.3297 0.1729 0.2460; 0.4982 0.4112 0.2505; 0.5031 0.2564 0.5006; 0.3327 0.1682 0.7541; 0.4985 0.4155 0.7502; 0.3330 0.4998 0.0010; 0.4960 0.7507 0.9933; 0.3291 0.6658 0.2516; 0.5002 0.9200 0.2446; 0.3336 0.4999 0.4994; 0.5026 0.7444 0.5064; 0.3318 0.6653 0.7488; 0.5008 0.9178 0.7541; 0.6682 0.0017 0.9999; 0.8341 0.2488 0.0005; 0.6668 0.1665 0.2504; 0.8358 0.4103 0.2501; 0.6705 0.9997 0.5002; 0.8337 0.2471 0.4999; 0.6666 0.1667 0.7498; 0.8350 0.4143 0.7508; 0.6671 0.4954 0.9955; 0.8372 0.7528 0.9954; 0.8379 0.9232 0.2508; 0.6708 0.4959 0.5069; 0.8356 0.7525 0.5056; 0.6675 0.6661 0.7522; 0.8337 0.9190 0.7494", "Ca": "0.3353 0.0012 0.4893; 0.6652 0.6678 0.2457", "S": "0.0024 0.0046 0.1854; 0.1639 0.2547 0.1853; 0.0022 0.1665 0.4385; 0.1641 0.4221 0.4369; 0.0016 0.0001 0.6878; 0.1668 0.2511 0.6881; 0.0005 0.1669 0.9360; 0.1664 0.4178 0.9371; 0.9978 0.5003 0.1876; 0.1657 0.7467 0.1858; 0.9955 0.6636 0.4378; 0.1470 0.9041 0.4295; 0.9993 0.4995 0.6873; 0.1662 0.7498 0.6870; 0.0006 0.6651 0.9357; 0.1662 0.9152 0.9415; 0.3295 0.0037 0.1924; 0.5001 0.2469 0.1857; 0.3326 0.1914 0.4300; 0.5031 0.4213 0.4374; 0.3324 0.0003 0.7016; 0.4995 0.2495 0.6874; 0.3325 0.1677 0.9407; 0.4977 0.4160 0.9362; 0.3344 0.4995 0.1883; 0.4773 0.7598 0.1766; 0.3340 0.6668 0.4386; 0.5226 0.9026 0.4284; 0.3332 0.4992 0.6862; 0.4995 0.7505 0.6926; 0.3312 0.6647 0.9347; 0.5008 0.9191 0.9399; 0.6687 0.0010 0.1862; 0.8354 0.2453 0.1874; 0.6653 0.1663 0.4377; 0.8333 0.4128 0.4374; 0.6660 0.0003 0.6870; 0.8335 0.2486 0.6867; 0.6669 0.1677 0.9366; 0.8357 0.4146 0.9367; 0.6673 0.4789 0.1798; 0.8528 0.7627 0.1796; 0.6714 0.6625 0.4568; 0.8346 0.9172 0.4377; 0.6673 0.4979 0.6931; 0.8344 0.7513 0.6920; 0.6673 0.6661 0.9413; 0.8335 0.9194 0.9354"}}, "run_times": ["one phase's search with PET-MAD, and its r²SCAN+rVV10 relaxations in our DFT code, 2 runs (96 atoms): 97 to 101 s each on 8 vCPUs (AMD EPYC, Intel Xeon).", "r²SCAN+rVV10 relaxations and responses to fields and strains, for 1 phase, in our DFT code (96 atoms): 6,099 s on 16 vCPUs (Intel Xeon).", "the phases relaxed again in r²SCAN, in our DFT code, with steps from PET-MAD (96 atoms): 54 s on 8 vCPUs (Intel Xeon).", "r²SCAN relaxations and responses to fields and strains, for 1 phase, in our DFT code (96 atoms): 4,123 s on 16 vCPUs (Intel Xeon).", "the phases relaxed again in PBEsol, in our DFT code, with steps from PET-MAD (96 atoms): 44 s on 8 vCPUs (AMD EPYC).", "PBEsol relaxations and responses to fields and strains, for 1 phase, in our DFT code (96 atoms): 7,782 s on 16 vCPUs (Intel Xeon).", "the phases relaxed again in LDA, in our DFT code, with steps from PET-MAD (96 atoms): 67 s on 8 vCPUs (AMD EPYC).", "LDA relaxations and responses to fields and strains, for 1 phase, in our DFT code (96 atoms): 3,766 s on 16 vCPUs (Intel Xeon 6975P-C).", "HSE06 relaxations and responses to fields and strains, for 1 phase, in our DFT code (96 atoms): 319 s on one H100."]}